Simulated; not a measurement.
{"formula": "BiMn2PtO8", "space_group": "Cmmm", "property": "electric field gradients and quadrupole couplings", "method": {"name": "r²SCAN+U (U = 1.7 eV on Mn)", "program": "dft", "known_error": "In our tests on 74 crystals, none a known magnet or with a U, 83 quadrupole couplings lay typically 10% from the measured ones, but small ones can be far off, and in four salts with nearly degenerate d orbitals Fe's Mössbauer splittings were mostly 1.6 to 3 times too large."}, "notes": ["The gradients are for atoms at rest. Vzz is the tensor's principal value of largest size. A coupling is the size of eQVzz/h, for the isotope's tabulated quadrupole moment Q (Stone, IAEA, INDC(NDS)-0833, 2021, and for Bi arXiv:2503.19488). A site's number counts its element's sites in the structure's order. The gradients are calculated with harder PAW data than usual, which can change the gradients at elements other than Bi by about a tenth.", "Spin–orbit coupling is left out, which can move the gradients at and beside Bi and Pt. In our tests it moved some heavy elements' by next to nothing, and Bi's in Bi₂Se₃ by over half.", "The gradients are those of the magnetic state, whose order, uneven filling of the orbitals or slight distortion can give a site a gradient or an asymmetry that the structure's symmetry forbids. Where it makes a site's atoms differ, the largest is given. An NQR line leaves out the hyperfine field of that order, which would split it.", "The remaining notes are on the crystal's structure and ground state.", "r²SCAN+U can choose the wrong magnetic order, or give one to a crystal that really has none."], "caution": "Some of these results are doubtful; see the notes after them.", "values": {"sites": {"Bi": {"Vzz_1e21_V_per_m2": 28.9, "asymmetry": 0.47, "Vzz_axis": "along a", "isotope": "209Bi", "quadrupole_coupling_size_MHz": 295, "highest_NQR_line_MHz": 48.2}, "Mn": {"Vzz_1e21_V_per_m2": -1.82, "asymmetry": 0.18, "isotope": "55Mn", "quadrupole_coupling_size_MHz": 14.5, "highest_NQR_line_MHz": 4.33}, "Pt": {"Vzz_1e21_V_per_m2": null}, "O1": {"Vzz_1e21_V_per_m2": -11.8, "asymmetry": 0.45, "isotope": "17O", "quadrupole_coupling_size_MHz": 7.3, "highest_NQR_line_MHz": 2.11}, "O2": {"Vzz_1e21_V_per_m2": -15.6, "asymmetry": 0.41, "isotope": "17O", "quadrupole_coupling_size_MHz": 9.67, "highest_NQR_line_MHz": 2.81}, "O3": {"Vzz_1e21_V_per_m2": -15.5, "asymmetry": 0.19, "isotope": "17O", "quadrupole_coupling_size_MHz": 9.57, "highest_NQR_line_MHz": 2.85}}}, "structure": {"cell": {"a": 6.446, "b": 6.486, "c": 6.327}, "sites": [["Bi", "2a", 0, 0, 0], ["Mn", "4l", 0, 0.5, 0.2607], ["Pt", "2d", 0, 0, 0.5], ["O", "4i", 0, 0.3221, 0], ["O", "4j", 0, 0.3106, 0.5], ["O", "8o", 0.2035, 0, 0.2632]], "relaxed_in": "r²SCAN+U (U = 1.7 eV on Mn)", "starting_structure": "a calculated one from the Alexandria database"}, "ground_state": {"method": "r²SCAN+U", "program": "dft", "energy_above_hull_meV_per_atom": 93, "magnetic_order": "ferromagnetic"}, "notes_on_the_results": {"notes": ["In 10²¹ V/m², Vzz comes out as −11.3 (asymmetry 0.35) at Pt. That isn't given as a value, since it's what is left of large parts that cancel, on which our codes have disagreed.", "By Löwdin's projections, Bi's p orbital along the axis of Vzz holds 0.52 electrons, and the two across it 0.56 each on average. These counts move charge from anions to cations, so they compare only between sites with like neighbours, and to about 0.03 electron. In our tests an imbalance of under 0.2 electron followed the gradient poorly.", "At Mn, O1, O2 and O3, a coarser mesh of k-points may change the gradient by up to a quarter, or by 0.04 × 10²¹ V/m² where it is small.", "The remaining notes are on the crystal's structure and ground state.", "The electrons with a U may settle in several states, and this is the lowest that a search found in this cell.", "The crystal comes out as a metal with its U, which suits insulators: a U favours moments, and an order of charges or orbitals that would open a gap can be missed."]}, "run_times": {"this_property": ["r²SCAN+U single point with electric field gradients, 2 runs (12 atoms, spin-polarised, 800 eV cutoff): 33 s (640 k-points) and 83 s (1,372 k-points) on 16 vCPUs (AMD EPYC).", "r²SCAN+U single point (12 atoms, 768 k-points, spin-polarised): 44 s on 16 vCPUs (AMD EPYC).", "Together these used 43 vCPU-minutes."]}}